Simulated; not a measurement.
{"formula": "SrAl2TeO6", "space_group": "C2/c", "property": "elastic stiffness", "method": {"name": "r²SCAN, from the stresses under strains of about 1% with the atoms relaxed, at 0 K", "program": "dft", "known_error": "In our tests of r²SCAN on semiconductors and insulators without moments, the bulk modulus was typically 6% from the measured one (167 crystals), and the shear modulus 4%, mostly too high (57)."}, "notes": ["The constants are the independent ones, in Voigt's notation, with x along a and y in the plane of a and b.", "The first three moduli are a polycrystal's, as Hill's means of Reuss's and Voigt's bounds, and they give the sound speeds and the Debye temperature. The hydrostatic bulk modulus is a single crystal's, in the limit of zero pressure. The minimum conductivity is Cahill's estimate of what vibrations alone would carry in the same solid fully disordered, at high temperature, and isn't the crystal's.", "An elastically stable crystal can still have unstable vibrations.", "The values leave out spin–orbit coupling.", "The remaining notes are on the crystal's structure and ground state.", "The gap in r²SCAN is typically 20 to 30% too narrow, by our tests."], "values": {"bulk_modulus_GPa": 75.8, "shear_modulus_GPa": 47.0, "young_modulus_GPa": 117, "poisson_ratio": 0.24, "elastically_stable": true, "elastic_constants_GPa": {"C11": 126, "C12": 54.6, "C13": 53.1, "C22": 90.4, "C23": 39.1, "C33": 218, "C44": 47.9, "C55": 53.5, "C66": 64.2, "C15": 25.9, "C25": -2.6, "C35": 25.5, "C46": -5.0}, "density_g_per_cm3": 4.35, "hydrostatic_bulk_modulus_GPa": 70.7, "bulk_modulus_bounds_GPa": [70.7, 80.9], "shear_modulus_bounds_GPa": [41.7, 52.3], "universal_anisotropy_index": 1.4, "bulk_over_shear_modulus": 1.61, "young_moduli_along_x_y_z_GPa": [77.8, 60.7, 185], "linear_compressibilities_along_x_y_z_per_TPa": [4.3, 7.26, 2.58], "longitudinal_sound_speed_km_per_s": 5.64, "transverse_sound_speed_km_per_s": 3.29, "mean_sound_speed_km_per_s": 3.65, "debye_temperature_K": 451, "minimum_lattice_thermal_conductivity_W_per_m_K": 1.2}, "structure": {"cell": {"a": 10.398, "b": 9.767, "c": 5.727, "beta": 106.48}, "sites": [["Sr", "4e", 0, 0.158, 0.25], ["Al", "8f", 0.2162, 0.0935, 0.7994], ["Te", "4e", 0, 0.6308, 0.25], ["O", "8f", 0.115, 0.2388, 0.6688], ["O", "8f", 0.1169, 0.3524, 0.1063], ["O", "8f", 0.1682, 0.0147, 0.0392]], "relaxed_in": "r²SCAN", "starting_structure": "a calculated one from the Alexandria database"}, "ground_state": {"method": "r²SCAN", "program": "dft", "energy_above_hull_meV_per_atom": 50, "magnetic_order": "none"}, "run_times": {"this_property": ["r²SCAN relaxation in a fixed cell for the elastic constants, 9 runs (20 atoms, 75 k-points): from 10 s (2 steps) to 30 s (7 steps) on 16 vCPUs (AMD EPYC), summing to 3.0 min."]}}